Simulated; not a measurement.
{"material": "amorphous SiO₂/largely crystalline HfO₂ with an oxide layer of 75% Ti and 25% Sr", "family": "dipole layers between amorphous silica and largely crystalline hafnia", "design": {"dopant": "Ti", "codopant": "Sr", "share": 25}, "added_cations_1e14_per_cm2": {"Sr": 1.81, "Ti": 5.44}, "method": "Learned potentials made this structure. NEP89 quenched the two films, and PET-MAD relaxed them, and then, with every mass set to 25 u, melted the middle of the stack at 5000 K, held it at 3200 K for 4.5 ps, cooled it to 1400 K in 9 ps and then to 100 K, and relaxed it. r²SCAN at 500 eV (PAW, Γ point, dipole correction) then relaxed it for up to 12 steps, towards 0.12 eV/Å. Atoms tagged 0 stayed where the potentials put them, and those tagged 2 moved as one body. The undoped stacks' and crystalline oxides' values were calculated beforehand in the DFT code, with the same PAW files. A threshold shift is the vacuum step of a blank, which is the same stack with a layer of HfO₂, less this stack's.", "check_against_measurements": "This method missed its check: for six elements, differences between mean shifts were 0.32 V off, where 0.25 was allowed and predicting no change gives 0.44. That supports a large change's direction, and not its size. The other quantities are unchecked. Measured with Sr alone, in other stacks: the most negative of five caps of unknown dose (Kirsch et al., Applied Physics Letters, 2008), whose shifts were 0.25 to 0.6 V in size (Sivasubramani et al., VLSI Symposium 2007). Measured with Ti alone, in other stacks: about +0.25 V for 1 nm of its oxide (Maeng et al., Applied Physics Letters 96, 082905, 2010).", "limits": "There is no silicon channel, gate metal or fixed charge, and the layer was put at the interface by hand. The potentials have no explicit long-range electrostatics. PET-MAD's energies favour large dipoles more than r²SCAN's do, so it probably exaggerates differences between layers. The slab's free faces can set its gap. The melt's height is fixed by an assumed volume for each oxide, which the added thickness mostly repeats.", "note": "This is one small glass. Its step scatters from glass to glass by 0.6 to 1.2 V, depending on the layer, so only the mean of many is a prediction. A state's shares are as the DFT code divides it among the atoms, and another division would give other shares.", "zero_of_the_shifts": "The blank only adds HfO₂ to HfO₂, which should shift nothing, yet its vacuum step lies 0.26 ± 0.05 V from that of the stack with no layer, for an unknown cause. So the zero of these shifts is unsure by about that much, and those from the blank were mostly more negative than the measured ones.", "threshold_shift_of_all_cells_V": {"mean": -0.443, "standard_error": 0.079, "cells": 128, "mean_from_the_stack_with_no_layer": -0.178}, "r2SCAN": {"vacuum_step_hafnia_less_silica_eV": -0.339, "slab_gap_eV": 2.784, "highest_filled_state_shares": {"O": 0.96, "Si": 0.0, "Hf": 0.04, "Ti": 0.0, "Sr": 0.0}, "lowest_empty_state_shares": {"O": 0.19, "Si": 0.0, "Hf": 0.03, "Ti": 0.77, "Sr": 0.0}, "threshold_shift_V": -1.452, "largest_force_left_eV_per_angstrom": 0.321, "dopants": {"Sr": {"effective_coordination_number": 5.33, "oxygen_bond_angstrom": 2.575, "share_of_its_oxygens_on_Si": 0.58, "share_of_its_oxygens_on_Hf": 0.58}, "Ti": {"effective_coordination_number": 4.48, "oxygen_bond_angstrom": 1.883, "share_of_its_oxygens_on_Si": 0.24, "share_of_its_oxygens_on_Hf": 0.76}}, "Si_O_Si_bridges": 42, "oxygens_on_one_Si": 12, "O_O_bonds": 0}, "structure_from_the_learned_potentials": {"cell_angstrom": [10.5, 10.5, 29.0], "elements": "O O Si O Si O Si O O O O Si O Si O O Si O O O O O O Si O O O O Si O O O Si Si Si O O Si O O Si O Si O O Si Si O O Si O Si Si O Si Si O O O O O O O O O O O Si O O Si Si Hf O O Hf O Hf Hf O O O O O O Hf O Hf O O O O O Hf Hf O Hf Hf O O Hf Hf O O Hf Hf Hf O O Hf O Hf O O O O O O Hf Hf O O O Hf O Hf O O O O O O O O O O O O Hf O O O Hf Hf Ti O Ti Ti O O O O O O O O Sr O Ti O O O Ti Sr O Ti", "tags": "1110001100010010101011111100111101111010010011000101000010111001101101012222221122122222112122221221112112112121112222121212112111211111211211211111111111111111111111", "positions_angstrom": [[7.176, 3.332, 10.599], [1.475, 6.32, 12.053], [0.364, 6.244, 10.85], [10.055, 2.446, 9.036], [4.059, 4.326, 6.086], [10.076, 6.903, 7.878], [3.054, 6.558, 11.554], [5.955, 1.582, 12.082], [9.13, 8.247, 6.0], [6.52, 6.773, 7.841], [8.006, 0.011, 5.932], [4.674, 8.919, 10.71], [5.602, 4.932, 6.02], [1.937, 6.441, 5.778], [0.913, 7.41, 9.844], [5.473, 0.71, 6.669], [9.907, 6.266, 16.389], [7.048, 4.171, 8.073], [7.467, 7.537, 12.841], [9.766, 10.467, 7.784], [8.875, 0.449, 10.264], [5.479, 7.841, 9.842], [4.307, 10.058, 9.625], [4.02, 1.124, 9.353], [5.382, 1.989, 9.133], [9.456, 6.459, 11.597], [3.003, 5.303, 5.24], [2.064, 6.485, 7.404], [9.87, 10.466, 11.428], [3.939, 5.92, 12.702], [2.142, 3.531, 9.311], [4.774, 0.119, 14.117], [3.913, 1.186, 6.513], [8.448, 7.725, 11.58], [6.186, 3.427, 9.313], [8.146, 2.751, 13.083], [9.495, 7.276, 15.178], [9.46, 9.825, 6.294], [4.895, 4.329, 9.724], [7.665, 1.368, 8.126], [1.809, 9.397, 6.036], [7.971, 7.887, 10.026], [6.841, 5.403, 7.018], [6.835, 9.361, 8.045], [9.469, 8.969, 11.91], [0.664, 3.291, 9.915], [6.793, 7.977, 8.9], [0.389, 10.054, 5.511], [3.007, 0.001, 5.803], [6.828, 2.978, 12.175], [3.948, 2.685, 5.794], [3.395, 4.575, 9.164], [1.074, 7.456, 8.239], [0.328, 6.162, 5.473], [9.141, 1.09, 8.801], [9.542, 6.713, 6.351], [2.235, 0.681, 13.017], [3.537, 4.511, 7.567], [3.168, 1.526, 10.664], [3.026, 5.878, 10.058], [0.124, 4.781, 10.212], [3.166, 1.264, 7.958], [1.465, 8.93, 7.599], [0.902, 2.546, 11.368], [3.4, 8.147, 11.365], [2.218, 7.992, 5.274], [9.835, 0.81, 12.792], [5.852, 0.23, 12.927], [8.254, 5.712, 6.238], [0.913, 0.008, 10.895], [6.946, 0.243, 7.175], [1.865, 1.185, 11.546], [9.842, 8.848, 23.322], [2.838, 2.351, 21.753], [8.087, 4.755, 23.749], [8.091, 0.941, 22.234], [9.836, 2.353, 21.751], [4.589, 0.941, 22.237], [3.219, 1.514, 14.623], [7.958, 6.007, 20.095], [2.838, 7.599, 21.737], [1.09, 9.993, 23.754], [7.236, 5.311, 15.177], [8.093, 9.997, 23.755], [9.84, 5.072, 21.934], [6.34, 8.85, 23.326], [6.338, 10.326, 21.945], [1.092, 6.187, 22.217], [10.227, 4.582, 19.227], [6.497, 2.72, 16.857], [4.586, 9.996, 23.76], [8.614, 6.077, 17.423], [9.845, 7.599, 21.734], [2.84, 3.604, 23.335], [6.339, 3.608, 23.33], [8.088, 2.311, 23.706], [6.237, 5.104, 19.566], [9.838, 3.605, 23.333], [9.841, 10.326, 21.938], [9.813, 0.196, 15.263], [3.68, 7.068, 16.298], [8.033, 4.178, 16.593], [4.591, 2.309, 23.71], [8.118, 1.214, 20.124], [7.29, 1.408, 18.305], [1.09, 0.94, 22.233], [9.791, 2.623, 19.58], [8.03, 3.38, 18.661], [1.09, 7.551, 23.693], [9.712, 6.632, 19.283], [1.09, 4.749, 23.75], [2.9, 7.256, 19.522], [4.133, 5.25, 15.477], [3.539, 0.369, 16.247], [6.34, 5.072, 21.929], [8.093, 7.557, 23.688], [6.335, 2.352, 21.75], [2.842, 5.069, 21.936], [3.095, 10.222, 18.024], [8.091, 6.19, 22.215], [2.843, 3.376, 13.375], [4.591, 4.754, 23.751], [2.939, 5.836, 17.948], [2.84, 8.848, 23.325], [2.0, 3.846, 19.859], [4.758, 3.812, 16.863], [1.086, 2.306, 23.707], [4.658, 6.245, 20.079], [0.528, 6.527, 17.523], [7.171, 0.143, 13.925], [6.342, 7.602, 21.736], [6.041, 5.225, 17.625], [0.465, 2.842, 17.791], [1.364, 2.081, 15.312], [1.156, 6.46, 20.064], [9.367, 8.538, 18.972], [4.593, 7.556, 23.688], [10.032, 4.77, 15.788], [7.389, 7.234, 14.813], [2.84, 10.324, 21.941], [1.849, 9.067, 19.34], [0.721, 1.136, 20.073], [4.59, 6.188, 22.216], [0.079, 10.039, 19.026], [4.272, 4.38, 13.729], [5.384, 7.953, 15.446], [3.438, 2.71, 19.596], [1.424, 4.505, 18.327], [9.244, 0.963, 17.972], [3.088, 3.109, 17.761], [5.634, 9.529, 11.868], [2.272, 7.792, 15.343], [5.822, 4.05, 12.81], [7.551, 9.006, 15.797], [5.114, 3.397, 19.428], [1.127, 0.074, 17.372], [0.373, 3.758, 13.705], [8.971, 2.475, 15.633], [0.096, 1.506, 16.464], [6.094, 0.024, 17.409], [3.868, 8.346, 17.96], [3.821, 0.917, 19.471], [5.981, 9.762, 15.756], [0.636, 8.958, 14.18], [4.624, 2.865, 15.074], [8.682, 1.201, 14.215]]}, "structure_after_r2SCAN": {"cell_angstrom": [10.5, 10.5, 29.0], "elements": "O O Si O Si O Si O O O O Si O Si O O Si O O O O O O Si O O O O Si O O O Si Si Si O O Si O O Si O Si O O Si Si O O Si O Si Si O Si Si O O O O O O O O O O O Si O O Si Si Hf O O Hf O Hf Hf O O O O O O Hf O Hf O O O O O Hf Hf O Hf Hf O O Hf Hf O O Hf Hf Hf O O Hf O Hf O O O O O O Hf Hf O O O Hf O Hf O O O O O O O O O O O O Hf O O O Hf Hf Ti O Ti Ti O O O O O O O O Sr O Ti O O O Ti Sr O Ti", "tags": "1110001100010010101011111100111101111010010011000101000010111001101101012222221122122222112122221221112112112121112222121212112111211111211211211111111111111111111111", "positions_angstrom": [[7.189, 3.348, 10.507], [1.476, 6.214, 12.006], [0.332, 6.237, 10.831], [10.055, 2.446, 9.036], [4.059, 4.326, 6.086], [10.076, 6.903, 7.878], [3.036, 6.563, 11.511], [5.872, 1.706, 12.058], [9.13, 8.247, 6.0], [6.52, 6.773, 7.841], [8.006, 0.011, 5.932], [4.614, 8.928, 10.669], [5.602, 4.932, 6.02], [1.937, 6.441, 5.778], [0.906, 7.406, 9.842], [5.473, 0.71, 6.669], [10.02, 6.813, 16.179], [7.048, 4.171, 8.073], [7.488, 7.704, 12.834], [9.766, 10.467, 7.784], [8.906, 0.448, 10.262], [5.467, 7.859, 9.831], [4.249, 10.051, 9.571], [4.04, 1.128, 9.327], [5.408, 1.963, 9.073], [9.441, 6.488, 11.589], [3.003, 5.303, 5.24], [2.064, 6.485, 7.404], [9.985, 10.471, 11.351], [3.978, 5.987, 12.644], [2.09, 3.568, 9.249], [5.182, 0.286, 14.178], [3.913, 1.186, 6.513], [8.488, 7.797, 11.583], [6.169, 3.414, 9.267], [8.223, 2.836, 12.855], [9.568, 7.663, 14.866], [9.46, 9.825, 6.294], [4.867, 4.277, 9.718], [7.665, 1.368, 8.126], [1.809, 9.397, 6.036], [7.972, 7.932, 10.028], [6.841, 5.403, 7.018], [6.835, 9.361, 8.045], [9.611, 8.976, 11.828], [0.642, 3.316, 9.903], [6.793, 7.977, 8.9], [0.389, 10.054, 5.511], [3.007, 0.001, 5.803], [6.84, 3.045, 12.071], [3.948, 2.685, 5.794], [3.377, 4.564, 9.157], [1.074, 7.456, 8.239], [0.328, 6.162, 5.473], [9.141, 1.09, 8.801], [9.542, 6.713, 6.351], [2.419, 0.682, 12.896], [3.537, 4.511, 7.567], [3.229, 1.632, 10.613], [3.043, 5.89, 10.016], [0.057, 4.791, 10.174], [3.166, 1.264, 7.958], [1.465, 8.93, 7.599], [0.964, 2.611, 11.356], [3.328, 8.158, 11.299], [2.218, 7.992, 5.274], [10.1, 0.84, 12.705], [6.039, 0.281, 12.791], [8.254, 5.712, 6.238], [1.006, 0.079, 10.761], [6.946, 0.243, 7.175], [1.927, 1.248, 11.476], [9.836, 9.091, 22.995], [2.832, 2.594, 21.427], [8.081, 4.998, 23.422], [8.085, 1.183, 21.907], [9.83, 2.596, 21.424], [4.583, 1.183, 21.91], [3.316, 1.608, 14.483], [7.939, 6.299, 19.775], [2.832, 7.841, 21.41], [1.084, 10.235, 23.427], [7.497, 5.462, 14.928], [8.087, 10.24, 23.428], [9.834, 5.314, 21.608], [6.335, 9.092, 22.999], [6.333, 10.568, 21.618], [1.086, 6.429, 21.89], [9.998, 4.988, 18.562], [6.796, 2.963, 16.62], [4.581, 10.239, 23.433], [8.563, 6.622, 16.982], [9.839, 7.842, 21.408], [2.834, 3.847, 23.008], [6.333, 3.85, 23.003], [8.082, 2.554, 23.379], [6.301, 5.216, 19.334], [9.832, 3.848, 23.006], [9.835, 10.568, 21.612], [9.721, 0.408, 15.174], [3.615, 7.141, 16.081], [8.246, 4.515, 16.43], [4.585, 2.552, 23.384], [8.304, 1.32, 19.842], [7.25, 1.654, 18.154], [1.084, 1.182, 21.906], [9.826, 2.983, 19.339], [7.872, 3.65, 18.775], [1.084, 7.793, 23.366], [9.664, 7.091, 19.053], [1.084, 4.992, 23.424], [2.825, 7.451, 19.253], [4.23, 5.323, 15.385], [3.452, 0.22, 15.973], [6.334, 5.315, 21.602], [8.087, 7.799, 23.361], [6.329, 2.594, 21.423], [2.836, 5.312, 21.61], [2.881, 10.392, 17.857], [8.085, 6.432, 21.888], [2.988, 3.428, 13.243], [4.585, 4.996, 23.424], [2.748, 6.039, 17.675], [2.834, 9.09, 22.998], [1.629, 3.96, 19.53], [4.899, 3.919, 16.752], [1.08, 2.549, 23.38], [4.603, 6.389, 19.752], [0.434, 7.409, 17.349], [7.588, 0.154, 13.218], [6.336, 7.845, 21.409], [6.18, 5.385, 17.384], [0.409, 3.071, 17.507], [1.479, 2.169, 15.099], [1.086, 6.613, 19.774], [9.084, 8.942, 18.888], [4.588, 7.798, 23.361], [10.434, 5.263, 15.841], [7.466, 7.476, 14.827], [2.834, 10.566, 21.614], [1.667, 9.286, 19.14], [0.726, 1.424, 19.764], [4.584, 6.431, 21.889], [-0.133, 10.378, 18.817], [4.38, 4.458, 13.644], [5.414, 7.975, 15.467], [3.264, 2.952, 19.28], [1.27, 4.76, 17.957], [9.162, 1.329, 17.652], [3.023, 3.358, 17.47], [5.502, 9.603, 11.831], [2.277, 7.707, 14.95], [5.936, 4.182, 12.743], [7.372, 9.434, 15.58], [5.032, 3.55, 19.002], [1.006, 0.285, 17.159], [0.54, 4.089, 13.699], [9.243, 2.897, 15.257], [0.054, 1.77, 16.191], [5.913, 0.322, 17.427], [3.718, 8.536, 17.707], [3.647, 1.186, 19.188], [5.715, 9.855, 15.853], [0.8, 9.33, 14.166], [4.715, 2.914, 15.025], [8.788, 1.354, 13.914]]}, "run_times": ["melt and quench of 2 cells with the learned potential PET-MAD, 64 runs (166 atoms): 2,059 to 6,243 s each on 4 vCPUs (AMD EPYC, Intel Xeon).", "r²SCAN relaxation, 128 runs (166 atoms): 95 to 902 s each on 16 vCPUs (AMD EPYC, Intel Xeon).", "HSE06 single point, 4 runs (166 atoms): 474 to 616 s each on 16 vCPUs (AMD EPYC)."]}